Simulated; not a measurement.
{"formula": "WMoO6", "space_group": "P2_1/c", "property": "Bader charges", "method": {"name": "r²SCAN, with Bader's analysis of the density", "program": "our DFT code", "known_error": "In our tests on over 100 crystals, our DFT code's and VASP's mean charges of an element differed by 0.01 e in the median, and by about 0.3 e at most, in perchlorates, where our DFT code's match a calculation with all the electrons."}, "notes": ["A Bader charge is not an oxidation state: in a salt it's usually smaller, and in an alloy it also counts how the atoms share the space.", "Our own script averages the atoms' charges, and gives any maximum of the density on a bond between two like atoms of a non-metal or metalloid to those atoms.", "The values leave out spin–orbit coupling."], "values": {"mean_charges_e": {"W": 3.22, "Mo": 2.97, "O": -1.03}, "mean_basin_volumes_Å3": {"W": 8.6, "Mo": 8.4, "O": 14.1}}, "structure": {"cell": {"a": 5.208, "b": 5.319, "c": 9.074, "beta": 125.02}, "sites": [["W", "2a", 0, 0, 0], ["Mo", "2d", 0.5, 0, 0.5], ["O", "4e", 0.1781, 0.2167, 0.4626], ["O", "4e", 0.2476, 0.7171, 0.4626], ["O", "4e", 0.3247, 0.0095, 0.2503]], "relaxed_in": "r²SCAN", "starting_structure": "a calculated one from the Materials Project"}, "ground_state": {"method": "r²SCAN", "program": "our DFT code", "energy_above_hull_meV_per_atom": 75, "magnetic_order": "none"}, "notes_on_the_results": {"notes": ["The remaining notes are on the crystal's structure and ground state.", "Another structure of this formula, one from our own calculations in space group Pmn2_1, lies 72 meV per atom below the crystal.", "At its size, the gap in r²SCAN is typically 20 to 40% too narrow, by our tests, and can be under half the real one."]}, "run_times": {"this_property": ["Our DFT code, r²SCAN single point with Bader charges (16 atoms, 200 k-points): 11 s on 16 vCPUs (AMD EPYC)."]}}